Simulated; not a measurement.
{"formula": "Mg0.875Ni0.125S", "space_group": "Fm-3m", "property": "random alloy", "of": {"alloy": "Mg1-xNixS", "x": 0.125}, "method": {"name": "r²SCAN on a special quasirandom cell of 64 atoms, at 0 K and without the entropy of mixing; the gap is HSE06's without spin–orbit coupling, from that cell's highest filled level to its lowest empty one", "program": "The DFT code, and icet 4.0 for the arrangement", "known_error": "In our tests on 44 magnetic insulators of 3d metals, HSE06 missed the measured gap, mostly an edge of absorption, by 0.7 eV on average, and was usually too wide."}, "notes": ["The gap is that of one small arrangement, whose outermost levels may lie on a few atoms, so it can differ in a larger cell.", "The cell's spins were started in the antiferromagnetic order that was found for NiS. No other start was tried, so a lower state may exist, and a real alloy's spins may be disordered. The mixing energy is taken from each end member's own lowest state, which for MgS has no moments.", "Without a U, r²SCAN's gap in a compound with moments on an open d shell can be several times too narrow, or missing.", "HSE06 can hold up the moments of an open d shell, and open a false gap in a compound that is really a metal, or make a real gap far too wide.", "r²SCAN can choose the wrong magnetic order for an end member, or give one to a crystal that really has none.", "The cell holds only 4 Ni atoms, so it is a rough stand-in for a random alloy.", "The distances are means over each shared site's 6 nearest atoms."], "caution": "Some of these results are doubtful; see the notes after them.", "structure": {"cell": {"a": 5.163}, "sites": [[{"Mg": 0.875, "Ni": 0.125}, "4a", 0, 0, 0], ["S", "4b", 0.5, 0.5, 0.5]], "relaxed_in": "r²SCAN", "starting_structure": "one between the relaxed MgS and NiS, both begun in the structure of MgS, which is a measured one from the Crystallography Open Database"}, "values": {"band_gap_eV": 3.11, "mixing_energy_meV_per_atom": 22.2, "interaction_parameter_eV_per_shared_site": 0.406, "formation_energy_eV_per_atom": -1.501, "net_spin_moment_μB_per_atom": 0.0, "mean_sizes_of_spin_moments_in_atomic_spheres_μB": {"Ni": 1.48}, "density_g_per_cm3": 2.93, "volume_Å3_per_atom": 17.2, "volume_above_vegards_law_percent": 0.4, "mean_nearest_neighbour_distances_Å": {"Mg–S": 2.59, "Ni–S": 2.51}}, "ground_state": {"method": "r²SCAN", "program": "dft", "energy_above_hull_meV_per_atom": 27}, "notes_on_the_results": {"notes": ["By a learned potential, NiS would distort in this structure and gain 1 meV per atom. Its energy and volume leave that out, while the alloy's cell was free to distort, so the mixing energy may be too low, and the departure from Vegard's law may be the distortion's.", "Among measured and predicted phases the hull is of MgS (Fm-3m) and NiS (P6_3/mmc), and lies 5 meV per atom below the end members in this structure, from which the mixing energy is taken.", "The structure is the supercell's average, in MgS's symmetry, and the atoms lie up to 0.12 Å from its sites. A learned potential took the relaxation's first steps, and DFT finished it.", "The formation energy is relative to hcp Mg, ferromagnetic fcc Ni and orthorhombic S₈."]}, "run_times": {"this_property": ["r²SCAN single point, 2 runs (2 atoms): 4 s (6×6×6 k-mesh, spin-polarised) and 5 s (1,024 k-points) on 4 vCPUs (Intel Xeon).", "r²SCAN relaxation (2 atoms, 6×6×6 k-mesh, 4 steps): 3 s on 4 vCPUs (Intel Xeon).", "r²SCAN single point with band energies, 3 runs (2 atoms, 6×6×6 k-mesh): from 3 s (bands at 18 k-points) to 4 s (bands at 68 k-points) on 4 vCPUs (Intel Xeon), summing to 10 s.", "The learned potential PET-OMat, first guess at the structure, which DFT may not use (2 atoms): 7 s on 4 vCPUs (AMD EPYC).", "r²SCAN single point, 12 runs: from 4 s (2 atoms, 13×13×13 k-mesh, light settings) to 14 s (4 atoms, 1,372 k-points, spin-polarised, light settings) on 4 vCPUs (AMD EPYC), summing to 87 s.", "r²SCAN single point (64 atoms, 100 k-points, spin-polarised): 4.2 min on 16 vCPUs (AMD EPYC).", "r²SCAN relaxation, 8 runs (spin-polarised): from 11 s (2 atoms, 15×15×15 k-mesh, 5 steps) to 21 s (2 atoms, 20×20×20 k-mesh, 5 steps) on 4 vCPUs (AMD EPYC), summing to 2.0 min.", "r²SCAN relaxation, 2 runs (spin-polarised, 4 steps): 14 s (4 atoms, 4,000 k-points) and 4.2 min (64 atoms, 45 k-points) on 16 vCPUs (AMD EPYC).", "r²SCAN single point with band energies, 4 runs (spin-polarised): from 6 s (4 atoms, 4,000 k-points, bands at 34 k-points) to 6.0 min (64 atoms, 100 k-points, bands at 40 k-points) on 16 vCPUs (AMD EPYC), summing to 12 min.", "The learned potential PET-OMat, relaxations of the shaken end members, with the choice of their supercell (64 atoms): 1.9 min on 4 vCPUs (AMD EPYC).", "icet and the learned potential PET-OMat, search for a special quasirandom structure, and its relaxation to start DFT from (64 atoms): 18 s on 4 vCPUs (AMD EPYC).", "HSE06 single point with band energies (64 atoms, 8 k-points, bands at 2 k-points, spin-polarised): 2.9 min on 32 vCPUs (AMD EPYC).", "Together these used 7.3 vCPU-hours.", "Its runs, timed or not, include those on its pure end members."]}}